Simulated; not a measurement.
{"formula": "BaSrCaWO6", "space_group": "P-1", "property": "elastic stiffness", "method": {"name": "r²SCAN, from the stresses under small strains with the atoms relaxed, at 0 K", "program": "dft", "known_error": "In our tests of r²SCAN on semiconductors and insulators without moments, the bulk modulus was typically 6% from the measured one (167 crystals), and the shear modulus 4%, mostly too high (57)."}, "notes": ["The values leave out spin–orbit coupling.", "The remaining notes are on the crystal's structure and ground state.", "In a wide-gap oxide of Ti, V, Nb, Ta, Mo or W, the gap in r²SCAN is typically 0 to 15% below the measured edge of absorption, by our tests."], "caution": "Some of these results are doubtful; see the notes after them.", "values": {"bulk_modulus_GPa": null, "shear_modulus_GPa": null, "young_modulus_GPa": null, "poisson_ratio": null, "elastically_stable": null, "elastic_constants_GPa": null, "density_g_per_cm3": 6.29}, "structure": {"cell": {"a": 5.884, "b": 5.885, "c": 8.31, "alpha": 90.38, "beta": 90.29, "gamma": 89.8}, "sites": [["Ba", "2i", 0.004, 0.5146, 0.7498], ["Sr", "2i", 0.498, 0.0227, 0.7505], ["Ca", "1a", 0, 0, 0], ["Ca", "1h", 0.5, 0.5, 0.5], ["W", "1b", 0, 0, 0.5], ["W", "1e", 0.5, 0.5, 0], ["O", "2i", 0.0675, -0.0166, 0.2731], ["O", "2i", 0.2053, 0.2516, 0.5217], ["O", "2i", 0.2432, 0.3003, 0.985], ["O", "2i", 0.2518, 0.7982, 0.5439], ["O", "2i", 0.3077, 0.7606, 0.9581], ["O", "2i", 0.4515, 0.5401, 0.2274]], "relaxed_in": "r²SCAN", "starting_structure": "a calculated one from the Materials Project"}, "ground_state": {"method": "r²SCAN", "program": "dft", "energy_above_hull_meV_per_atom": 14, "magnetic_order": "none"}, "notes_on_the_results": {"notes": ["A strain of about 1% moves atoms by up to 0.28 Å, too far for the stresses to be taken as linear in it, so there are no reliable elastic constants. The crystal is very soft along that motion, or unstable. Atoms of the site O2, counting that element's sites in the structure's order, move furthest, one of them roughly along c, under the strain ε₅ = +1.5% (x along a and y in the plane of a and b).", "A linear fit to the stresses all the same gives, in GPa, C₁₁ = 206, C₁₂ = 94.8, C₁₃ = 86.4, C₂₂ = 201, C₂₃ = 73.5, C₃₃ = 210, C₄₄ = 55.5, C₅₅ = 34.7, C₆₆ = 66.7, C₁₄ = 2.3, C₁₅ = 1.8, C₁₆ = 4.2, C₂₄ = 6.6, C₂₅ = −0.1, C₂₆ = 7.6, C₃₄ = −9.5, C₃₅ = −0.1, C₃₆ = 9.8, C₄₅ = −13.3, C₄₆ = −6.4, C₅₆ = 1.3 (atoms relaxed under strains of about 1%, x along a and y in the plane of a and b). Hill's mean of those gives a bulk modulus of 125 GPa and a shear modulus of 52.4 GPa. These numbers may be far off, and don't count as results."]}, "run_times": {"this_property": ["r²SCAN relaxation in a fixed cell for the elastic constants, 12 runs (20 atoms, 64 k-points): from 16 s to 56 s (both of those: 5 steps) on 16 vCPUs, summing to 5.9 min."]}}